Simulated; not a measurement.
{"formula": "VCoRuAl", "space_group": "F-43m", "property": "magnetocrystalline anisotropy and orbital moments", "method": {"name": "r²SCAN with spin–orbit coupling, in the projected form, by second variation, summed by tetrahedra", "program": "dft", "known_error": "On 20 ferromagnetic metals in our tests, given their measured structures and orders, it had the measured easy direction for 16 and the anisotropy constant within a factor of two for 10, but another order can reverse its sign. r²SCAN has no unique form for spins that can tilt. On 60 random magnets with small cells, in the DFT code but with smearing, older PAW data and coarser k-meshes, the spin–orbit part in its multicollinear form, which we trust less, differed from the projected form's by a median of 21%, and had the other sign for 6. In the projected form, second variation came within 10% of self-consistent runs for 56 of the 58 of those that had both."}, "notes": ["The anisotropy is for 0 K, and includes the dipolar energy. We haven't tested the orbital moments against measurements.", "The remaining notes are on the crystal's structure and ground state.", "r²SCAN puts the magnetic metals Cr, Fe and Co too low in energy beside many of their compounds, so one that has been made can seem unstable, most of all where that element is among its competing phases.", "r²SCAN can give a metal moments that are too large, or that the real one lacks, and can choose the wrong order."], "caution": "Some of these results are doubtful; see the notes after them.", "structure": {"cell": {"a": 5.861}, "sites": [["V", "4a", 0, 0, 0], ["Co", "4c", 0.25, 0.25, 0.25], ["Ru", "4d", 0.75, 0.75, 0.75], ["Al", "4b", 0.5, 0.5, 0.5]], "relaxed_in": "r²SCAN", "starting_structure": "a calculated one from the Open Quantum Materials Database"}, "values": {"anisotropy_constant_MJ_per_m3": -0.061, "anisotropy_energy_meV_per_magnetic_atom": -0.019, "easy_plane_at_right_angles_to": "c", "direction_is_clear_of_the_k_point_error": true, "orbital_moments_μB": {"spins along c": {"Co": 0.044, "Ru": 0.003}, "spins along a": {"Co": 0.04, "Ru": 0.005}}}, "ground_state": {"method": "r²SCAN", "program": "dft", "energy_above_hull_meV_per_atom": 53, "magnetic_order": "antiferromagnetic"}, "notes_on_the_results": {"notes": ["In the calculated order, spins are opposed in 2/3 of the Co–Co pairs at 4.14 Å and in none at 5.86 Å. The real crystal's pattern can be another.", "Spin–orbit coupling is added to the collinear state by second variation. In r²SCAN the spin moments within atomic spheres are Co ±1.36, Ru ±0.10 μB.", "The spins lie in the plane at right angles to c. Along c they cost 0.0190 meV per magnetic atom more, so K = −0.061 MJ/m³, to within about 0.025 from the k-points and how they are summed. The order has less symmetry than the crystal, and this is for the domain whose spins are reversed by the shortest step along [011] and kept by that along [110].", "In meV per magnetic atom, the energy along a less that along c is made of −0.0172 from spin–orbit coupling in second variation with smearing, +0.0052 from removing the smearing and −0.0069 from the dipolar fields between the atoms (without a sample's shape). Half the change in each element's spin–orbit energy is V −0.0247, Co −0.0144, Ru +0.0211, Al +0.0003. That splits what two elements cause together equally between them, and would add up to the first part if second order were exact.", "Orbital moments are means over a site's atoms, projected on orthogonalised (Löwdin) atomic orbitals, in second variation, and positive where parallel to the atom's spin.", "The elements' parts nearly cancel, so second variation may be far off a self-consistent result.", "The dipolar part is summed over the spin density of the run without spin–orbit coupling. It leaves out each atom's field on itself, taking an atom to be all the points that lie nearest to it.", "In its projected form, r²SCAN sees the spin density only along the direction that is being tested, so a tilt of the spins away from that direction has no exchange field.", "The finest k-mesh has 4,536 points. The directions' energies are summed on it by tetrahedra, which have no smearing but converge more slowly with the k-mesh. The density, the spin and orbital moments and the elements' shares have a Gaussian smearing of 0.1 eV. The PAW data and the cutoff, of 561 eV, are the defaults of the DFT code."]}, "run_times": {"this_property": ["r²SCAN single point (8 atoms, 567 k-points, spin-polarised): 19 s on 4 vCPUs (Intel Xeon).", "NumPy and SciPy, dipolar sum over the spin density: 2 s on 4 vCPUs (Intel Xeon).", "r²SCAN single point with force-theorem magnetic anisotropy, continued from the converged state (8 atoms, 567 k-points, 4,536-point k-mesh for the non-self-consistent bands, spin-polarised): 3.1 min on 4 vCPUs (Intel Xeon).", "Together these used 14 vCPU-minutes."]}}